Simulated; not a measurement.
{"formula": "TlPaNpO6", "space_group": "Imma", "property": "orbital make-up of the electronic states", "method": {"name": "r²SCAN, with Löwdin's projections of the states", "program": "our DFT code", "known_error": "In our tests on 61 crystals, our DFT code and VASP agreed within 0.05 eV on a centre and 1 point on a share nine times in ten, but another choice of orbitals often changes a share by 10 to 60% of itself, and typically moves a centre by 0.1 eV, or by 0.3 for an early metal's d and 0.7 for a metal's p."}, "notes": ["Our DFT code projects the states on free atoms' orbitals, made orthogonal by Löwdin's method, and our own script averages over energy, so counts and shares are approximate.", "A shell's centre is the mean energy of the middle 80% of its filled states, over all its element's atoms, and its marks are the means around their 10% and 90% points. Its count includes its share of the bonds, so a formally empty shell has one too.", "What a shell has below the lowest energy that is counted, as in the 2s bands of N, O and F, is left out, so its count can be short.", "Energies are from the valence-band top, and states are counted down to −12 eV, or −17 for Tl 6s. A shell may have gaps between its marks, so its centre is a mean and needn't be a level. Weight in a distant band can pull a mark far out, and the centre too.", "In reality the 5f states of Pa and Np are much changed by spin–orbit coupling and by correlation, which are left out, so their figures are only a rough guide.", "The shares of the highest filled and the lowest empty state are means over any states that are degenerate with them. Those within 0.3 eV can differ, since a flatter band nearby can outweigh that state.", "The rest of the states lies in shells that aren't named, such as most elements' outer s, or in no orbital, as between the atoms. Most metals' empty p shells aren't projected on, so their neighbours' counts and shares take in part of that weight.", "The d shells of Pa and Np are wide enough to take in part of the neighbours' states, so their weight in the filled states can be too high.", "These states are calculated without spin–orbit coupling, which would split Tl 6p.", "The remaining notes are on the crystal's structure and ground state.", "Few compounds of Pa have been made, so a missing competing phase is likelier than usual.", "A partly filled 5f shell has several states in r²SCAN, and a calculation can end in one that is up to 0.1 eV per atom above the lowest, with another gap and another ranking of the magnetic orders.", "The ground state's moments on neptunium are the spins alone, without the orbital moments that spin–orbit coupling brings. The real moments on neptunium, and their order, may be quite different, or they may vanish.", "r²SCAN puts the filled 5f levels of neptunium too high and the empty ones too low, so the real gap may be much wider than r²SCAN's, as it was by 1.5 to 2 eV in our tests of three dioxides.", "With spin–orbit coupling a gap in r²SCAN is usually too narrow, so it needn't be nearer the real one than the gap without.", "r²SCAN can choose the wrong magnetic order, or give one to a crystal that really has none."], "caution": "The crystal's structure or ground state is in some doubt; see the notes after the results.", "structure": {"cell": {"a": 7.904, "b": 7.923, "c": 11.296}, "sites": [["Tl", "4e", 0, 0.25, 0.6932], ["Pa", "4a", 0, 0, 0], ["Np", "4c", 0.25, 0.25, 0.25], ["O", "4e", 0, 0.25, 0.3072], ["O", "4e", 0, 0.25, 0.9225], ["O", "16j", 0.192, 0.0651, 0.1298]], "relaxed_in": "r²SCAN", "starting_structure": "a calculated one from the Alexandria database"}, "values": {"filled_shells": {"Tl 6s": {"electrons_per_atom": 1.9, "centre_eV": -3.9, "lower_mark_eV": -5.1, "upper_mark_eV": -2.1}, "Tl 6p": {"electrons_per_atom": 0.3, "centre_eV": -2.73, "lower_mark_eV": -4.6, "upper_mark_eV": -1.2}, "Pa 6d": {"electrons_per_atom": 1.5, "centre_eV": -3.44, "lower_mark_eV": -4.7, "upper_mark_eV": -2.0}, "Pa 5f": {"electrons_per_atom": 1.5, "centre_eV": -2.14, "lower_mark_eV": -3.4, "upper_mark_eV": -0.9}, "Np 6d": {"electrons_per_atom": 1.6, "centre_eV": -3.52, "lower_mark_eV": -4.6, "upper_mark_eV": -2.3}, "Np 5f": {"electrons_per_atom": 3.6, "centre_eV": -1.61, "lower_mark_eV": -3.2, "upper_mark_eV": 0.0}, "O 2p": {"electrons_per_atom": 4.5, "centre_eV": -2.39, "lower_mark_eV": -4.0, "upper_mark_eV": -0.9}}, "shares_within_0.3_eV_of_the_valence_band_top_percent": {"Np 5f": 99}, "shares_within_0.3_eV_of_the_conduction_band_bottom_percent": {"Np 5f": 86, "O 2p": 7, "Pa 5f": 4, "Pa 6d": 1, "the rest": 1}, "shares_of_the_highest_filled_state_percent": {"Np 5f": 99}, "shares_of_the_lowest_empty_state_percent": {"Np 5f": 88, "Pa 5f": 6, "O 2p": 5, "the rest": 1}}, "ground_state": {"method": "r²SCAN", "program": "our DFT code", "energy_above_hull_meV_per_atom": 81, "magnetic_order": "antiferromagnetic"}, "notes_on_the_results": {"notes": ["The remaining notes are on the crystal's structure and ground state.", "The ground state's band edges weren't searched for again with spin–orbit coupling, so its gap with that may be too wide."]}, "run_times": {"this_property": ["Our DFT code, r²SCAN single point with density of states (36 atoms, 48 k-points, 245-point k-mesh for the density of states, spin-polarised): 2.4 min on 16 vCPUs (Intel Xeon)."]}}